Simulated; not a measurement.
{"formula": "YTe3", "space_group": "Cmcm", "property": "sound speeds, the Debye temperature, and rough estimates of the thermal conductivity", "method": {"name": "Christoffel's equation for sound, starting from the crystal as relaxed in vdW-DF2", "program": "VASP 6.6.1", "in_general": "The elastic constants, from strained cells in the ground state's own method, give the speeds and the Debye temperature. Cahill's model gives the conductivity of a glass, and Slack's formula a rough one for the crystal, with no scattering calculated and the anharmonicity guessed from Poisson's ratio. In our test on 51 measured crystals, with r²SCAN's elastic constants, Slack's was typically off by a factor of 2.6, either way. The ground state's own program gives the stresses. Our own scripts fit the elastic constants to them, and apply the published formulas."}, "structure": {"cell": {"a": 4.536, "b": 27.014, "c": 4.451}, "sites": [["Y", "4c", 0, 0.1722, 0.25], ["Te", "4c", 0, 0.2934, 0.25], ["Te", "4c", 0, 0.5758, 0.25], ["Te", "4c", 0, 0.9247, 0.25]], "relaxed_in": "vdW-DF2", "starting_structure": "a calculated one from the Materials Project"}, "values": {"longitudinal_sound_speed_of_a_polycrystal_in_km/s": null, "shear_sound_speed_of_a_polycrystal_in_km/s": null, "Debye_mean_of_the_sound_speeds_in_km/s": null, "highest_sound_speed_in_any_direction_in_km/s": null, "lowest_sound_speed_in_any_direction_in_km/s": null, "acoustic_impedance_of_a_polycrystal_in_MRayl": null, "Debye_temperature_from_the_elastic_constants_in_K": null, "least_lattice_thermal_conductivity_at_300_K_by_Cahill's_model_in_W/(m_K)": null, "lattice_thermal_conductivity_at_300_K_by_Slack's_formula_in_W/(m_K)": null}, "notes_on_the_results": {"notes": ["Sound, from the elastic constants by VASP's vdW-DF2: not settled, since a strained cell's calculation failed."]}, "run_times": {"this_calculation": ["The learned potential PET-OMat, finite-difference Hessian to precondition DFT's relaxation, 3 runs (8 atoms): 9 to 10 s each on 4 vCPUs (AMD EPYC), summing to 29 s.", "VASP, vdW-DF2 relaxation in a fixed cell for the elastic constants, 2 runs (8 atoms, 15×15×15 k-mesh): 2.5 h (5 steps) and 4.2 h (6 steps) on 16 vCPUs (AMD EPYC).", "VASP, vdW-DF2 relaxation in a fixed cell for the elastic constants, unfinished (8 atoms, 15×15×15 k-mesh): 6.0 h on 16 vCPUs (AMD EPYC).", "Together these used 203 vCPU-hours."]}}